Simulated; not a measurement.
{"material": "amorphous Zr₆₅Ta₂₉Hf₆ oxide", "nominal_atomic_percent": {"Hf": 1.91, "O": 68.2, "Ta": 9.22, "Zr": 20.67}, "how_its_cells_were_made": "The learned potential PET-MAD-S 1.6 cooled 6 melts of about 101 atoms (starting temperature 4000 to 4400 K) at 88 to 97 K/ps, with its pressure corrected to DFT's, to 45% of their starting temperature, and then to 300 K in a few ps. VASP, in r²SCAN+rVV10 without spin, then relaxed each glass's atoms and volume at 0 K. Springs kept the hot anions from pairing. So fast a quench leaves more disorder than a real glass has, and the composition may really crystallise or unmix.", "cell": "Number 5 of 6. One cell's values scatter about the glass's.", "atoms_in_the_cell": {"Hf": 3, "O": 68, "Ta": 8, "Zr": 21}, "structure": {"method": "A learned potential's quench, last relaxed in r²SCAN+rVV10 by our DFT code.", "cubic_cell_side_angstrom": 10.843, "positions_angstrom": {"Hf": [[7.19, 9.71, 0.68], [9.81, 10.82, 2.39], [7.86, 9.19, 8.05]], "O": [[0.92, 0.91, 3.93], [10.44, 1.69, 1.56], [8.7, 1.18, 4.18], [3.28, 0.77, 10.62], [9.84, 9.06, 8.62], [6.04, 0.48, 4.63], [0.56, 0.34, 9.7], [3.51, 9.69, 5.46], [9.17, 5.35, 10.19], [0.4, 3.55, 10.61], [1.18, 8.83, 4.7], [9.03, 4.18, 1.51], [7.95, 6.01, 3.09], [2.25, 5.24, 6.42], [4.66, 6.99, 9.44], [5.82, 4.85, 6.44], [2.33, 6.23, 3.72], [2.05, 3.33, 2.15], [6.79, 2.52, 1.08], [6.19, 9.31, 6.57], [3.56, 3.74, 4.72], [7.88, 0.2, 6.9], [6.97, 5.9, 0.55], [1.63, 10.09, 7.32], [4.51, 5.76, 1.77], [2.25, 9.32, 10.2], [7.66, 10.81, 2.37], [10.67, 10.84, 5.94], [9.39, 3.9, 5.92], [1.8, 7.68, 7.77], [3.83, 4.29, 8.13], [10.58, 6.8, 5.55], [3.08, 10.8, 2.59], [9.25, 10.17, 0.52], [0.6, 4.17, 8.32], [4.2, 10.58, 8.2], [0.97, 3.05, 5.98], [9.38, 9.41, 3.85], [4.16, 6.86, 6.41], [2.18, 5.83, 9.99], [6.23, 2.33, 9.34], [10.54, 6.38, 8.08], [3.93, 3.68, 0.01], [5.47, 8.52, 1.36], [5.51, 0.02, 0.65], [0.61, 5.37, 1.21], [7.27, 2.86, 7.04], [7.33, 8.34, 9.95], [10.34, 7.03, 2.82], [7.99, 8.03, 1.64], [6.67, 4.8, 9.12], [2.78, 7.99, 1.65], [4.72, 2.14, 6.98], [8.8, 8.67, 6.23], [7.55, 10.79, 9.37], [5.25, 6.32, 4.22], [6.85, 3.38, 3.84], [0.49, 9.55, 1.79], [7.85, 6.24, 5.63], [9.75, 1.83, 7.56], [8.9, 2.48, 9.77], [10.57, 3.4, 3.71], [2.99, 1.27, 5.39], [6.94, 8.33, 4.24], [6.98, 7.21, 7.86], [4.64, 2.05, 2.38], [10.62, 7.34, 10.72], [2.12, 1.83, 8.28]], "Ta": [[7.97, 1.52, 8.31], [6.44, 6.68, 9.62], [10.84, 3.49, 1.91], [5.59, 3.6, 7.88], [0.22, 5.46, 9.86], [1.67, 10.51, 5.38], [2.51, 10.81, 8.97], [3.56, 5.62, 4.9]], "Zr": [[0.1, 5.04, 6.5], [3.11, 6.38, 8.17], [4.78, 0.03, 6.24], [7.75, 3.83, 10.78], [1.29, 7.93, 2.88], [0.18, 2.23, 9.13], [7.82, 10.19, 4.95], [4.89, 1.96, 0.23], [6.13, 7.32, 5.92], [2.78, 3.04, 6.72], [6.14, 6.88, 2.37], [2.9, 5.02, 1.01], [8.95, 7.41, 4.3], [0.04, 8.31, 7.03], [6.61, 1.67, 3.0], [9.14, 6.38, 1.3], [2.87, 1.85, 3.33], [3.68, 9.72, 1.04], [10.26, 1.92, 5.3], [0.06, 9.32, 10.56], [7.51, 4.29, 5.39]]}}, "density": {"method": "The volume that VASP's r²SCAN+rVV10 gave after the learned potential's quench.", "known_error": "It was 4% from the measured density (root mean square) in 45 oxide glasses and dense films.", "g_per_cm3": 6.49}, "thermal_conductivity": {"method": "Calculated by the harmonic theory of Allen and Feldman, in r²SCAN+rVV10 without spin, by our plane-wave PAW DFT code. That relaxed the cell's atoms again at its volume, to 0.003 eV/Å, and found its force constants by perturbation theory, at 500 eV and Γ. They were interpolated to 4×4×4 wavevectors, with the long-ranged forces of the Born charges. A mode's diffusivity sums its couplings to the others by the heat flux, and we gave that sum's delta function a Gaussian's standard deviation of 1.1 meV, which is four spacings of the lower half of the modes. The modes have Bose–Einstein statistics, and the structure is frozen at every temperature. Anharmonicity, the long free paths of sound waves, any electrons' heat and a film's interfaces are left out.", "known_error": "It usually reads low, and it failed its check on films. For about 55 bulk oxide glasses at room temperature, it gave a median 0.8 of the measured value, and 0.65 to 1.1 for eight in ten. About a quarter of those were measured as diffusivities, which we multiplied by our own heat capacities. For 19 oxide and nitride films the median was 0.8 too, but that range was 0.5 to 1.6, and it predicted the changes between one laboratory's films no better than assuming none. In–Zn and In–Ga–Zn oxides read 0.45 to 0.75, and no oxide of Hf or Zr could be checked. Other temperatures are nearly unchecked, and the cold values can be much lower still, as Si₃N₄'s was at 100 K.", "cautions": ["Some of these results are doubtful; see the notes after them."], "at_300_k_w_per_m_k": 0.914, "along_x_y_and_z_at_300_k_w_per_m_k": [0.866, 0.957, 0.919], "by_temperature_w_per_m_k": {"100 K": 0.444, "150 K": 0.622, "200 K": 0.753, "250 K": 0.847, "300 K": 0.914, "400 K": 0.999, "500 K": 1.05, "600 K": 1.08}, "notes_on_the_results": {"cautions": ["In this cell, some interpolated modes away from Γ are imaginary, and are left out."]}}, "dielectric_response": {"method": "Perturbation theory in r²SCAN+rVV10 by our DFT code, on a shifted 2×2×2 mesh, with the ions' part from the harmonic modes at Γ. One soft mode can dominate that part in a cell.", "known_error": "These weren't themselves checked against measurements. In 356 oxide cells both constants were a median 2% above those of a method in VASP, whose static constant erred by about 25% against measured oxides. That one was 1.6 to 1.8 times too high for five of nine films with much La or Zr, and only 0.4 to 0.6 of the four highest measured constants, those of Nb₂O₅, SrTa₂O₆, LaLuO₃ and a bismuth borate.", "electronic_dielectric_constant": 4.59, "static_dielectric_constant": 22.0, "mean_born_charges_e": {"Hf": 5.15, "O": -2.56, "Ta": 5.9, "Zr": 5.3}}, "run_times": ["r²SCAN+rVV10 relaxation, perturbation theory with a field and Allen–Feldman sums in our DFT code (100 atoms): 584 s on 16 vCPUs (AMD EPYC)."]}